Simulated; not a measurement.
{"formula": "Y2Rh4IrB4", "space_group": "Fmmm", "property": "electric field gradients and quadrupole couplings", "method": {"name": "r²SCAN", "program": "dft", "known_error": "These runs use's own PAW data, which differ from the ground state's."}, "notes": ["The gradients are for atoms at rest. Vzz is the tensor's principal value of largest size. A coupling is the size of eQVzz/h, for the isotope's tabulated quadrupole moment Q (Stone, IAEA, INDC(NDS)-0833, 2021). A site's number counts its element's sites in the structure's order.", "Spin–orbit coupling is left out, which can move the gradients at and beside Ir. In our tests it moved some heavy elements' by next to nothing, and Bi's in Bi₂Se₃ by over half."], "caution": "Some of these results are doubtful; see the notes after them.", "values": {"sites": {"Y": {"Vzz_1e21_V_per_m2": 7.14, "asymmetry": 0.73}, "Rh1": {"Vzz_1e21_V_per_m2": -3.85, "asymmetry": 0.5}, "Rh2": {"Vzz_1e21_V_per_m2": -4.83, "asymmetry": 0.55}, "Ir": {"Vzz_1e21_V_per_m2": 19.1, "asymmetry": 0.59, "Vzz_axis": "along a", "isotope": "191Ir", "quadrupole_coupling_size_MHz": 376, "highest_NQR_line_MHz": 199}, "B": {"Vzz_1e21_V_per_m2": 0.84, "asymmetry": 0.97, "isotope": "11B", "quadrupole_coupling_size_MHz": 0.82, "highest_NQR_line_MHz": 0.47}}}, "structure": {"cell": {"a": 5.423, "b": 9.708, "c": 11.313}, "sites": [["Y", "8i", 0, 0, 0.3583], ["Rh", "8e", 0.25, 0.25, 0], ["Rh", "8f", 0.25, 0.25, 0.25], ["Ir", "4a", 0, 0, 0], ["B", "16m", 0, 0.1556, 0.1333]], "relaxed_in": "r²SCAN", "starting_structure": "a calculated one from the Open Quantum Materials Database"}, "ground_state": {"method": "r²SCAN", "program": "dft", "energy_above_hull_meV_per_atom": 0, "magnetic_order": "none"}, "notes_on_the_results": {"notes": ["By Löwdin's projections in the DFT code, Ir's d orbitals hold 7.82 electrons, and dxy + dx²−y² − (dxz + dyz)/2 − dz² is −0.28, with z along the axis of Vzz. These counts move charge from anions to cations, so they compare only between sites with like neighbours, and to about 0.03 electron. A positive imbalance makes Vzz more positive, but uneven p orbitals, which aren't counted, often outweigh it.", "The gradient at Ir is less sure than the known error says.", "At Y, Rh1, Rh2 and B, a coarser mesh of k-points may change the gradient by up to a quarter, or by 0.04 × 10²¹ V/m² where it is small.", "Where the asymmetry is near 1, Vzz's sign and axis say little."]}, "run_times": {"this_property": ["r²SCAN single point with electric field gradients (11 atoms, 1,372 k-points): 53 s on 4 vCPUs (Intel Xeon).", "r²SCAN single point with electric field gradients on a coarser k-mesh as a check (11 atoms, 9×9×9 k-mesh): 40 s on 4 vCPUs (Intel Xeon).", "r²SCAN single point (11 atoms, 9×9×9 k-mesh): 10 s on 16 vCPUs (AMD EPYC).", "Together these used 8.9 vCPU-minutes."]}}